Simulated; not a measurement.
{"formula": "AsTeSe2", "space_group": "P1", "property": "one free layer's structure and bands, and the energy to peel it off the crystal", "method": {"name": "r²SCAN+rVV10", "program": "dft", "known_error": "In our tests its exfoliation energies lay within the wide scatter of measurements for three crystals and 35% under the one measurement for a fourth, the gaps of 11 monolayers were on average a fifth narrower than tunnelling spectra give on a substrate (which itself narrows them), and the ionisation energies of three dichalcogenides were within 0.15 eV of the usual values on a substrate, so that with the narrow gaps their affinities came out 0.4 to 0.6 eV too large, while wide-gap BN's ionisation energy was 1.5 eV too small."}, "notes": ["A layer's two faces differ, and the crystal's layers all point one way, so the free layer's energy includes that of the field across it, which the crystal lacks.", "Here k is in the reciprocal vectors of the layer's cell.", "The layer is polar, so its ionisation energies and affinities are for its lower face and then its upper one, by the heights in its structure.", "The layer's values leave out spin–orbit coupling, which can narrow a gap by several tenths of an eV, and move its edges, where they have Te states.", "The shortest contact between the crystal's layers is Te–Se.", "The layer was relaxed with about 14 Å of vacuum between its images, keeping its symmetry, and wasn't tested for distortions or unstable vibrations. Its cell is converged to about 0.3% by its stress, with any steps made between relaxations in fixed cells.", "The space group and the ground state are the bulk crystal's, as are the sizes of the errors in the later notes, though their warnings about the method hold for the layer too.", "The remaining notes are on the crystal's structure and ground state.", "Without spin–orbit coupling, a narrow gap in r²SCAN+rVV10 of a compound of Sb, Te, Hg or Tl can be too wide as well as too narrow."], "caution": "Some of these results are doubtful; see the notes after them.", "values": {"exfoliation_energy_meV_per_Å2": 13.9, "exfoliation_energy_meV_per_atom": 102, "layer_band_gap_eV": 2.28, "layer_gap_is_direct": true, "layer_valence_top_at": "k = (0, 0.5)", "layer_conduction_bottom_at": "k = (0, 0.5)", "layer_ionisation_energy_eV": [5.96, 5.41], "layer_electron_affinity_eV": [3.68, 3.13], "layer_step_in_vacuum_level_eV": 0.55, "layer_magnetic_order": "none", "layer_thickness_between_outermost_nuclei_Å": 2.93, "layer_strain_when_freed_percent": {"least": -0.7, "greatest": 3.5}, "layer_spacing_in_the_crystal_Å": 4.33, "shortest_contact_between_layers_Å": 3.47}, "structure": {"free_layer": {"layer_group_in_its_standard_setting": "p1", "cell": {"a": 6.379, "b": 9.536, "gamma": 96.25}, "columns": ["element", "x", "y", "height_Å"], "atoms": [["As", 0.5007, 0.849, -0.02], ["As", 0.0352, 0.0081, 0.394], ["Te", 0.4812, 0.4627, -0.396], ["Te", 0.182, 0.3825, 1.463], ["Se", 0.332, 0.6708, -1.463], ["Se", 0.8183, 0.889, -1.302], ["Se", 0.3414, 0.0418, -1.0], ["Se", 0.9112, 0.2355, 0.062]], "relaxed_in": "r²SCAN+rVV10"}, "bulk_crystal": {"cell": {"a": 4.732, "b": 6.493, "c": 9.326, "alpha": 83.89, "beta": 103.82, "gamma": 113.54}, "sites": [["As", "1a", 0, 0, 0], ["As", "1a", 0.3461, 0.4917, 0.79], ["Te", "1a", 0.1884, 0.09, 0.4042], ["Te", "1a", 0.1288, 0.4929, 0.3763], ["Se", "1a", -0.109, 0.4764, 0.5991], ["Se", "1a", 0.066, 0.3917, -0.0096], ["Se", "1a", 0.5318, 0.8935, 0.8017], ["Se", "1a", 0.7212, 0.8827, 0.1993]], "relaxed_in": "r²SCAN+rVV10", "starting_structure": "a calculated one from the Alexandria database"}}, "ground_state": {"method": "r²SCAN+rVV10", "program": "dft", "energy_above_hull_meV_per_atom": 67, "magnetic_order": "none"}, "notes_on_the_results": {"notes": ["The layer changes its shape when it's freed, with atoms moving by up to 0.6 Å.", "Where the edges lie is less sure than the gap, since other valleys may come close.", "The layer's gap in HSE06 isn't given, since that is set up only for a layer with a gap of its own whose two faces' vacuum levels differ by under 0.5 eV.", "In the DFT code's r²SCAN+rVV10, with no dipole correction, the layer's gap is 2.22 eV with spin–orbit coupling and 2.28 eV without. Without the dipole correction, the field of the layer's images can move both these results, so neither can be set against the 2.28 eV that it has with that correction.", "The gap with spin–orbit coupling isn't given as a value, since its run lacks a dipole correction.", "The remaining notes are on the crystal's structure and ground state.", "The crystal's relaxation moved far from the starting structure."]}, "run_times": {"this_property": ["r²SCAN+rVV10 single point, 12 runs (8 atoms, 180 k-points): 15 to 35 s each on 16 vCPUs, summing to 4.0 min.", "r²SCAN+rVV10 single point, 3 runs (8 atoms, cell with vacuum): from 59 s (20 k-points) to 61 s (6 k-points) on 4 vCPUs (AMD EPYC), summing to 3.0 min.", "r²SCAN+rVV10 relaxation in a fixed cell, 7 runs (8 atoms, 20 k-points, cell with vacuum): from 72 s (4 steps) to 4.7 min (13 steps) on 16 vCPUs (AMD EPYC), summing to 14 min.", "r²SCAN+rVV10 single point with band energies, 6 runs (8 atoms, 12 k-points, cell with vacuum): from 24 s (bands at 17 k-points) to 49 s (bands at 46 k-points) on 16 vCPUs (AMD EPYC), summing to 3.5 min.", "r²SCAN+rVV10+SOC single point with band energies (8 atoms, 6 k-points, bands at 12 k-points, cell with vacuum): 84 s on 16 vCPUs (AMD EPYC).", "Together these used 6.3 vCPU-hours."]}}